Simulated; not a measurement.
{"formula": "ZnIn2SnF6", "space_group": "R-3", "property": "elastic stiffness", "method": {"name": "r²SCAN, from the stresses under strains of about 1% with the atoms relaxed, at 0 K", "program": "dft", "known_error": "In our tests of r²SCAN on semiconductors and insulators without moments, the bulk modulus was typically 6% from the measured one (167 crystals), and the shear modulus 4%, mostly too high (57)."}, "notes": ["The constants are the independent ones, in Voigt's notation, with x along a and y in the plane of a and b.", "The first three moduli are a polycrystal's, as Hill's means of Reuss's and Voigt's bounds, and they give the sound speeds and the Debye temperature. The hydrostatic bulk modulus is a single crystal's, in the limit of zero pressure. The minimum conductivity is Cahill's estimate of what vibrations alone would carry in the same solid fully disordered, at high temperature, and isn't the crystal's.", "An elastically stable crystal can still have unstable vibrations.", "The values leave out spin–orbit coupling.", "The remaining notes are on the crystal's structure and ground state.", "The gap of a halide in r²SCAN is typically 25 to 35% too narrow, by our tests."], "caution": "Some of these results are doubtful; see the notes after them.", "values": {"bulk_modulus_GPa": 47.5, "shear_modulus_GPa": 15.4, "young_modulus_GPa": 41.7, "poisson_ratio": 0.35, "elastically_stable": true, "elastic_constants_GPa": {"C11": 65.0, "C12": 41.4, "C13": 29.2, "C33": 101, "C44": 16.9, "C14": 5.4, "C15": 2.8}, "density_g_per_cm3": 5.47, "hydrostatic_bulk_modulus_GPa": 47.2, "bulk_modulus_bounds_GPa": [47.2, 47.9], "shear_modulus_bounds_GPa": [12.9, 17.9], "universal_anisotropy_index": 1.9, "bulk_over_shear_modulus": 3.09, "young_moduli_along_x_y_z_GPa": [31.6, 31.6, 85.1], "linear_compressibilities_along_x_y_z_per_TPa": [7.94, 7.94, 5.3], "longitudinal_sound_speed_km_per_s": 3.53, "transverse_sound_speed_km_per_s": 1.68, "mean_sound_speed_km_per_s": 1.89, "debye_temperature_K": 223, "minimum_lattice_thermal_conductivity_W_per_m_K": 0.6}, "structure": {"cell": {"a": 6.589, "c": 12.777}, "sites": [["Zn", "3a", 0, 0, 0], ["In", "6c", 0, 0, 0.2426], ["Sn", "3b", 0, 0, 0.5], ["F", "18f", 0.0506, 0.2561, 0.1046]], "relaxed_in": "r²SCAN", "starting_structure": "a calculated one from the Alexandria database"}, "ground_state": {"method": "r²SCAN", "program": "dft", "energy_above_hull_meV_per_atom": 113, "magnetic_order": "none"}, "notes_on_the_results": {"notes": ["The crystal is so anisotropic that its polycrystal's shear modulus, and what follows from that, is only a rough guide."]}, "run_times": {"this_property": ["r²SCAN relaxation in a fixed cell for the elastic constants, 5 runs (10 atoms, 5×5×5 k-mesh): from 7 s (1 step) to 13 s (4 steps) on 16 vCPUs (AMD EPYC), summing to 54 s."]}}